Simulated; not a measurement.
{"formula": "Ca2Cr2O7", "space_group": "C2/m", "property": "band gap", "method": {"name": "HSE06, without phonons or spin–orbit coupling", "program": "dft", "known_error": "In our tests on 44 magnetic insulators of 3d metals, HSE06 missed the measured gap, mostly an edge of absorption, by 0.7 eV on average, and was usually too wide."}, "notes": ["Whether the gap is direct is judged in the zone of the magnetic cell, which is twice as large as the crystal's primitive cell and folds its bands.", "HSE06 can hold up moments and open a false gap in a compound that is really a metal, as many with one d electron or a mixed valence are.", "The remaining notes are on the crystal's structure and ground state.", "r²SCAN+U can choose the wrong magnetic order, or give one to a crystal that really has none."], "caution": "The crystal's structure or ground state is in some doubt; see the notes after the results.", "values": {"band_gap_eV": 2.12, "gap_type": "indirect", "least_direct_gap_eV": 2.19, "sizes_of_the_largest_moments_within_atomic_spheres_μB": {"Cr": 0.78}}, "structure": {"cell": {"a": 7.112, "b": 9.314, "c": 4.917, "beta": 101.72}, "sites": [["Ca", "4g", 0, 0.3068, 0], ["Cr", "4i", 0.2229, 0, 0.4102], ["O", "2c", 0, 0, 0.5], ["O", "4i", 0.3817, 0, 0.7135], ["O", "8j", 0.2365, 0.1493, 0.2227]], "relaxed_in": "r²SCAN+U (U = 1 eV on Cr)", "starting_structure": "a calculated one from the Alexandria database"}, "ground_state": {"method": "r²SCAN+U", "program": "dft", "energy_above_hull_meV_per_atom": 91, "band_gap_eV": 0.47, "magnetic_order": "antiferromagnetic"}, "notes_on_the_results": {"notes": ["The remaining notes are on the crystal's structure and ground state.", "Another structure of this formula, one built by analogy with a form of Ca₂V₂O₇, in space group P-1, lies 36 meV per atom below the crystal.", "In its magnetic order, a distortion shifts atoms by up to 0.01 Å, which is averaged out in the structure that is given."]}, "run_times": {"this_property": ["HSE06 single point with band energies (22 atoms, 3×3×3 k-mesh, bands at 5 k-points, spin-polarised): 67 s on 16 vCPUs (AMD EPYC)."]}}